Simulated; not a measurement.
{"formula": "Ba2SiSe4", "space_group": "P2_1/c", "property": "effective masses", "method": {"name": "r²SCAN+rVV10 without spin–orbit coupling or phonons, as the bare bands' conductivity masses, averaged over each edge's carriers at 300 K", "program": "The DFT code and BoltzTraP2 26.3.1", "known_error": "In our tests against HSE06 with spin–orbit coupling, r²SCAN's mean masses were 8% off for the electrons of 12 semiconductors and 13% off for the holes of nine, which were mostly too light."}, "notes": ["A carrier's mass is the harmonic mean over directions.", "The distance to the next band is the least at one k-point, among the states within 0.1 eV of the edge.", "The remaining notes are on the crystal's structure and ground state.", "The gap in r²SCAN+rVV10 is typically 20 to 30% too narrow, by our tests."], "caution": "The crystal's structure or ground state is in some doubt; see the notes after the results.", "values": {"electron_mass_mₑ": 0.95, "electron_masses_by_direction_mₑ": {"at 4° from the normal to the bc plane": 0.74, "along b": 0.85, "at 4° from c": 1.6}, "electron_density_of_states_mass_mₑ": 0.88, "effective_density_of_conduction_states_at_300_K_per_cm3": 2.1e+19, "conduction_bottom_at": "Γ", "distance_to_the_next_conduction_band_eV": 0.0, "hole_mass_mₑ": 1.3, "hole_masses_by_direction_mₑ": {"along a": 0.82, "along b": 0.99, "normal to the ab plane": 27}, "hole_density_of_states_mass_mₑ": 3.1, "effective_density_of_valence_states_at_300_K_per_cm3": 1.3e+20, "valence_top_at": "Γ", "distance_to_the_next_valence_band_eV": 0.0}, "structure": {"cell": {"a": 8.462, "b": 8.95, "c": 12.228, "beta": 114.26}, "sites": [["Ba", "4e", 0.0381, 0.167, 0.3431], ["Ba", "4e", 0.4074, 0.1176, 0.1576], ["Si", "4e", 0.2999, 0.6888, 0.9936], ["Se", "4e", 0.093, 0.6342, 0.4606], ["Se", "4e", 0.2612, 0.0043, 0.6028], ["Se", "4e", 0.2716, 0.6153, 0.809], ["Se", "4e", 0.4366, 0.1981, 0.9017]], "relaxed_in": "r²SCAN+rVV10", "starting_structure": "a guess, made by putting other elements into another crystal's structure, and relaxing or resizing it with learned potentials"}, "ground_state": {"method": "r²SCAN+rVV10", "program": "dft", "energy_above_hull_meV_per_atom": 25, "magnetic_order": "none"}, "notes_on_the_results": {"notes": ["The remaining notes are on the crystal's structure and ground state.", "The crystal lies 25 meV per atom above another structure of this formula, one from the Materials Project in space group P2_1/m."]}, "run_times": {"this_property": ["r²SCAN+rVV10 single point with band energies, 6 runs (28 atoms, 12 k-points): from 32 s (bands at 26 k-points) to 4.2 min (bands at 320 k-points) on 16 vCPUs, summing to 12 min.", "BoltzTraP2, band interpolation and Boltzmann transport (28 atoms, 8 bands, 536 irreducible k-points): 13 s on 4 vCPUs (Intel Xeon).", "Together these used 3.2 vCPU-hours."]}}